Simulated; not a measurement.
{"formula": "K2MgBeAs2", "space_group": "Ibam", "property": "effective masses", "method": {"name": "r²SCAN without spin–orbit coupling or phonons, as the bare bands' conductivity masses, averaged over each edge's carriers at 300 K", "program": "The DFT code and BoltzTraP2 26.3.1", "known_error": "In our tests against HSE06 with spin–orbit coupling, r²SCAN's mean masses were 8% off for the electrons of 12 semiconductors and 13% off for the holes of nine, which were mostly too light."}, "notes": ["A carrier's mass is the harmonic mean over directions.", "The distance to the next band is the least at one k-point, among the states within 0.1 eV of the edge.", "Coordinates of k are in the reciprocal axes of the conventional cell.", "The remaining notes are on the crystal's structure and ground state.", "The gap in r²SCAN is typically 20 to 30% too narrow, by our tests."], "structure": {"cell": {"a": 6.112, "b": 15.346, "c": 6.127}, "sites": [["K", "8j", 0.2487, 0.1753, 0], ["Mg", "4a", 0, 0, 0.25], ["Be", "4b", 0.5, 0, 0.25], ["As", "8j", 0.2202, 0.4124, 0]], "relaxed_in": "r²SCAN", "starting_structure": "a calculated one from the Alexandria database"}, "values": {"electron_mass_mₑ": 0.22, "electron_masses_by_direction_mₑ": {"along a": 0.2, "along c": 0.21, "along b": 0.24}, "electron_density_of_states_mass_mₑ": 0.21, "effective_density_of_conduction_states_at_300_K_per_cm3": 2.4e+18, "conduction_bottom_at": "Γ", "distance_to_the_next_conduction_band_eV": 0.02, "hole_mass_mₑ": 0.71, "hole_masses_by_direction_mₑ": {"along c": 0.44, "along a": 0.52, "along b": 19}, "hole_density_of_states_mass_mₑ": 2.2, "effective_density_of_valence_states_at_300_K_per_cm3": 8e+19, "valence_top_at": "zone-boundary point k = (0, 1, 0)", "distance_to_the_next_valence_band_eV": 0.0}, "ground_state": {"method": "r²SCAN", "program": "dft", "energy_above_hull_meV_per_atom": 75, "magnetic_order": "none"}, "run_times": {"this_property": ["r²SCAN single point with band energies (12 atoms, 32 k-points, bands at 40 k-points): 28 s on 4 vCPUs (Intel Xeon).", "r²SCAN single point with band energies, 5 runs (12 atoms, 32 k-points): from 9 s (bands at 255 k-points) to 23 s (bands at 202 k-points) on 16 vCPUs, summing to 75 s.", "BoltzTraP2, band interpolation and Boltzmann transport (12 atoms, 5 bands, 727 irreducible k-points): 19 s on 4 vCPUs (AMD EPYC).", "Together these used 23 vCPU-minutes."]}}